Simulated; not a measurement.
{"formula": "Ba2PdAs2", "space_group": "C2/m", "property": "Bader charges", "method": {"name": "r²SCAN+rVV10, with Bader's analysis of the density", "program": "our DFT code", "known_error": "In our tests on over 100 crystals, our DFT code's and VASP's mean charges of an element differed by 0.01 e in the median, and by about 0.3 e at most, in perchlorates, where our DFT code's match a calculation with all the electrons."}, "notes": ["Sites are numbered by element in the order of the structure's list, and are given only where an element's atoms differ by 0.05 e or more.", "A Bader charge is not an oxidation state: in a salt it's usually smaller, and in an alloy it also counts how the atoms share the space.", "Our own script averages the atoms' charges, and gives any maximum of the density on a bond between two like atoms of a non-metal or metalloid to those atoms.", "Electrons between the atoms, as in an electride, count as an atom's unless the density has a maximum there."], "values": {"mean_charges_e": {"Ba": 1.29, "Pd": -0.54, "As": -1.02}, "charges_of_unlike_sites_e": {"As1": -0.68, "As2": -1.36}, "mean_basin_volumes_Å3": {"Ba": 27.7, "Pd": 24.2, "As": 31.6}}, "structure": {"cell": {"a": 12.062, "b": 4.306, "c": 11.644, "beta": 109.15}, "sites": [["Ba", "4i", 0.0838, 0, 0.4012], ["Ba", "4i", 0.3031, 0, 0.8611], ["Pd", "4i", 0.4274, 0, 0.1818], ["As", "4i", 0.0395, 0, 0.9119], ["As", "4i", 0.3453, 0, 0.3532]], "relaxed_in": "r²SCAN+rVV10", "starting_structure": "a calculated one from the Alexandria database"}, "ground_state": {"method": "r²SCAN+rVV10", "program": "our DFT code", "energy_above_hull_meV_per_atom": 32, "magnetic_order": "none"}, "run_times": {"this_property": ["Our DFT code, r²SCAN+rVV10 single point with Bader charges (10 atoms, 288 k-points): 17 s on 16 vCPUs (AMD EPYC)."]}}